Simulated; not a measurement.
{"formula": "YCo2As2", "space_group": "P4/nmm", "property": "electric field gradients and quadrupole couplings", "method": {"name": "r²SCAN", "program": "our DFT code", "known_error": "In our tests on 74 crystals, none a known magnet or with a U, 83 quadrupole couplings lay typically 10% from the measured ones, but small ones can be far off, and in four salts with nearly degenerate d orbitals Fe's Mössbauer splittings were mostly 1.6 to 3 times too large."}, "notes": ["The gradients are for atoms at rest. Vzz is the tensor's principal value of largest size. A coupling is the size of eQVzz/h, for the isotope's tabulated quadrupole moment Q (Stone, IAEA, INDC(NDS)-0833, 2021). A site's number counts its element's sites in the structure's order.", "The gradients are those of the magnetic state, whose order, uneven filling of the orbitals or slight distortion can give a site a gradient or an asymmetry that the structure's symmetry forbids. Where it makes a site's atoms differ, the largest is given. An NQR line leaves out the hyperfine field of that order, which would split it.", "The remaining notes are on the crystal's structure and ground state.", "r²SCAN puts the magnetic metals Cr, Fe and Co too low in energy beside many of their compounds, so one that has been made can seem unstable, most of all where that element is among its competing phases.", "r²SCAN can give a metal moments that are too large, or that the real one lacks, and can choose the wrong order."], "caution": "Some of these results are doubtful; see the notes after them.", "structure": {"origin_choice": 2, "cell": {"a": 4.093, "c": 9.243}, "sites": [["Y", "2c", 0.25, 0.25, 0.2519], ["Co", "2a", 0.75, 0.25, 0], ["Co", "2c", 0.25, 0.25, 0.6144], ["As", "2b", 0.75, 0.25, 0.5], ["As", "2c", 0.25, 0.25, 0.8667]], "relaxed_in": "r²SCAN", "starting_structure": "a calculated one from the Alexandria database"}, "values": {"sites": {"Y": {"Vzz_1e21_V_per_m2": -0.57, "asymmetry": 0.0}, "Co1": {"Vzz_1e21_V_per_m2": -3.86, "asymmetry": 0.0, "isotope": "59Co", "quadrupole_coupling_size_MHz": 39.2, "highest_NQR_line_MHz": 8.41}, "Co2": {"Vzz_1e21_V_per_m2": -3.78, "asymmetry": 0.0, "isotope": "59Co", "quadrupole_coupling_size_MHz": 38.3, "highest_NQR_line_MHz": 8.22}, "As1": {"Vzz_1e21_V_per_m2": -7.75, "asymmetry": 0.0, "Vzz_axis": "along c", "isotope": "75As", "quadrupole_coupling_size_MHz": 58.3, "highest_NQR_line_MHz": 29.1}, "As2": {"Vzz_1e21_V_per_m2": -1.52, "asymmetry": 0.0, "Vzz_axis": "along c (towards a neighbouring Co)", "isotope": "75As", "quadrupole_coupling_size_MHz": 11.5, "highest_NQR_line_MHz": 5.73}}}, "ground_state": {"method": "r²SCAN", "program": "our DFT code", "energy_above_hull_meV_per_atom": 116, "magnetic_order": "ferromagnetic", "kind_of_order_is_decided_in_this_method": false}, "repeats": [{"of": "a calculation of field gradients", "report": ["Electric field gradients at As, by VASP in r²SCAN, for the crystal at rest. Vzz is the tensor's principal value of largest size, in 10²¹ V/m², and η its asymmetry. C_Q is the size of eQVzz/h, for ⁷⁵As, which has spin 3/2 and Q = +311 mb. Every atom is held where it was in our DFT code's calculation of the field gradients.", "As1: Vzz = −7.11 along c and η = 0, so ⁷⁵As has C_Q = 53.4 MHz and its NQR line at 26.7 MHz.", "As2: Vzz = −1.56 along c (towards a neighbouring Co) and η = 0, so ⁷⁵As has C_Q = 11.8 MHz and its NQR line at 5.88 MHz.", "Of these sites As1 counts, since its gradient is the largest.", "Vzz at other sites: Y −0.50, Co1 −3.84, Co2 −3.55.", "In our tests in r²SCAN, gradients of over 10²¹ V/m² differed between the two codes by 2.5% in the median, and by 14% or more at one site in ten.", "The number of sites follows from the structure, which the repeat holds, so it isn't checked."]}], "notes_on_the_results": {"notes": ["By Löwdin's projections, As1's p orbital along the axis of Vzz holds 1.34 electrons, and the two across it 1.16 each on average; As2's p orbital along the axis of Vzz holds 1.28 electrons, and the two across it 1.30 each on average. These counts move charge from anions to cations, so they compare only between sites with like neighbours, and to about 0.03 electron. In our tests an imbalance of under 0.2 electron followed the gradient poorly.", "At Y, Co1 and Co2, a coarser mesh of k-points may change the gradient by up to a quarter, or by 0.04 × 10²¹ V/m² where it is small.", "The remaining notes are on the crystal's structure and ground state.", "Another structure of this formula, one built by analogy with a form of CeCo₂As₂, in space group I4/mmm, lies 13 meV per atom below the crystal.", "The magnetic order is undecided, since the lowest states are too close to rank with confidence."]}, "run_times": {"this_property": ["Our DFT code, r²SCAN single point with electric field gradients, 2 runs (10 atoms, spin-polarised): 44 s (2,400 k-points) and 45 s (1,210 k-points) on 16 vCPUs.", "Our DFT code, r²SCAN single point (10 atoms, 576 k-points, spin-polarised): 2.0 min on 4 vCPUs (Intel Xeon).", "Together these used 32 vCPU-minutes."]}}